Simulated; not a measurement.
{"film": "amorphous In–Zn oxide (In:Zn = 5:1)", "defect": "one added H", "series": "Added H atoms in amorphous In–Zn oxide (In:Zn = 5:1), from site to site", "method": "Plane-wave PAW DFT in our DFT code, at the one k-point (¼, ¼, ¼) and at the film's own fixed lattice. r²SCAN found the structures, with the middle of a smooth cutoff at 330 eV in the searches and then at 540 eV. HSE06, DD-PBE0 and HISS are single points at those structures, at 510 eV. DD-PBE0 has 1/ε∞ = 0.244 of exact exchange, by the film's calculated ε∞, and HISS is a double range-separated hybrid. An even number of electrons was relaxed without spin, and then tested for a lower magnetic state in r²SCAN, but in the hybrids only at saddles with a narrow gap. \"HSE06, relaxed\" is no single point, but has each structure converged again in HSE06. At each charge DFT relaxed starting structures about the site, and for a full shell that stayed there a learned potential proposed more. The lowest form at the site was taken, which needn't be the lowest in the cell. Where hops were searched, it then settled, step by step, into any lower minimum that it reaches with its electrons kept, either over less than 0.2 eV or, if that minimum is no hop away, by a way no higher than its lowest hop. Values are for the settled form unless they say otherwise. H was searched throughout one sphere, of radius 3.5 Å about an O, so its forms lie at different places. At +1 it's a hydroxyl. At −1 it was searched as H⁻ on metal, and separately as a hydroxyl beside two electrons that metals trap within 4.2 Å of the H, and a level takes the lower of those in each method unless it says otherwise. That second search mostly began by drawing two metals together as the O between them made way. It had no learned potential, hops or settling, so how fast its form arises is unknown, and charge 0 wasn't started from it. A hop moves an O or H by over 1.5 Å to another site, or changes what an H is bonded to. It keeps any trapped electrons at every minimum and saddle on its way, and in r²SCAN has a barrier back of at least 0.15 eV. Its barrier is r²SCAN's highest saddle over the start, with no zero-point energy or correction for images. Where it has several, those within 0.1 eV of that one were tested too, and some lower ones, as where its prefactor is large. Its rate adds the waiting time over any of them that lengthens the wait by a quarter or more in some method. An untested one may still be the slowest. A rate is along that one way, and counts no time in any minimum but the start. A hop's end may fall further. A single hop may be undone, so these aren't the activation energies of diffusion. Climbing-image nudged elastic bands (NEBs) ran towards the likeliest neighbouring minima. A saddle was sought at each hump, and any that converged was relaxed down both sides, until saddles, or NEBs with no hump, joined the two ends, or a few rounds had run. The lowest hops found are given, with each sort of end in turn. Rates are from harmonic transition-state theory with quantum modes and no thermal expansion, times Skodje and Truhlar's tunnelling factor for a parabolic barrier. A prefactor is one saddle's rate divided by exp(−barrier/kT), so it includes the zero-point energy, which the barrier leaves out. Every method's rate has r²SCAN's prefactor, in which any other mode within 15 cm⁻¹ of zero counts as 15. The modes are the whole cell's, at the lower cutoff. Structures and charges are r²SCAN's. In, Ga and Zn count as bonded to O within 2.65, 2.35 and 2.5 Å, and to H within 2.45, 2.2 and 2.25. A bond to O is broken or made if it passes that by 0.15 Å on both sides. Coordinates are in Å from the O, the vacant site, the H or the middle of two H.", "film's_making": "The film is modelled by 7 cubic, periodic and stoichiometric cells of 174 atoms, with no surface and no hydrogen of their own. A learned potential cooled each from a melt, at 30 K/ps from 1,900 to 700 K, at no pressure. Most compositions were cooled more slowly, but those like this one then tend to crystallise. 1 more of this film's cells was dropped for beginning to crystallise. r²SCAN relaxed the cells to zero pressure, though a cube keeps a shear stress of about 1 GPa, and aged them: it put a vacancy (neutral, and +2) or a proton at each O, or a hydride beside each metal atom, relaxed, undid that and relaxed again, and kept any form that was over 0.04 eV lower with no O–O or metal–metal bond. A wider search can still find lower ones. A sputtered or ALD film isn't made so, and its structure may differ.", "known_errors": "At 34 sites r²SCAN's search was repeated with twice the effort and another seed. Of their 50 lowest barriers, 37 stayed within 0.05 eV. The rest moved by a median of 24%, and three several-fold, mostly as the defect began in another form. At the full cutoff and with opposite finite differences, 12 hops' r²SCAN prefactors moved by 0.08 of a decade (root mean square; 20%), but the harmonic approximation itself wasn't tested. Converged again in cells eight times as large, in r²SCAN at the lower cutoff, 61 barriers moved by 0.10 eV (root mean square; 12% of their mean), and most where the defect rearranges the film widely. Nine more had saddles whose filled level lay over r²SCAN's conduction edge or within 0.3 eV of it, and at least four of those ionised. Even with their electrons kept at the defect, the nine fell by 25% on average (17% in HSE06 at those structures), and two by over 75%. At the same structures, 31 r²SCAN barriers differed in VASP by 0.05 eV (root mean square; 6%). Against the RPA at the same structures, 36 barriers of defects with H were on average 12% lower in r²SCAN, and 7 to 8% in HSE06 and DD-PBE0, while HISS's scattered by 12%. For 24 of bare vacancies, the root mean square difference was 5% in HSE06 and DD-PBE0, 10% in r²SCAN and 14% in HISS. ", "lab_check": "We found no measurement of single hops in a film, or of H⁻'s, so only H⁺'s long-range diffusion was tested. For H⁺ in crystalline In₂O₃, HSE06's diffusivity at 450 °C was 6 times the measured one, within our bar of 30 times, but its activation energy was 44% (0.21 eV) too high, which misses our bar of 25%. In amorphous InGaZnO₄, HSE06's diffusivity (a geometric mean of eight cells) was off from four measured ones by a factor of 12 (from the logarithms' root mean square), within the bar of 30, being about 12 times too low at 100 °C and 19 times too high at 400. Its activation energy was 54% (0.44 eV) over the slope through those four, which misses the bar of 25%, and the other methods' were 46 to 68% over. The search was widened after the first comparison, in which HSE06 had a factor of 14 and 61%. The four are from one study, by way of a later paper's figure, of films rich in H whose ratio we took to be 1:1:1, and don't lie on one line: deuterium's slope up to 200 °C is 0.89 eV, and H's from 300 °C is 1.29. In crystalline ZnO, where we set no bar as measured slopes disagree, HSE06's diffusivity at 300 °C was about 85 times two measured ones, which traps may lower. Models of films' anneals and transistors' drift that were built on like calculations have missed their tests against measurements.", "cell": {"atoms": "In60 Zn12 O102", "side_Å": 13.3, "film's_density_g/cm³": 6.63}, "site": "cell 1, site 137, an O that was chosen at random, apart from its cell's others", "charges": [{"charge": "+1", "start": {"hydrogen_is": "a hydroxyl", "hydrogen": [{"nearest_O_Å": 1.002, "next_O_Å": 1.72, "between_those_O_Å": 2.71, "nearest_O's_metals": "In at 2.10 Å (4 O), In at 2.29 Å (6 O), In at 2.38 Å (6 O)", "Bader_charge_e": 0.61}]}, "search": "32 relaxations at neighbouring places, 55 NEBs and 60 saddles", "hops": [{"hop": "the proton moves to another O", "saddles_on_the_way": 1, "H_moves_Å": [1.26], "film's_change": {"furthest_move": "O by 0.87 Å", "move_over_0.5_Å": "1 O"}, "saddle": {"its_unstable_mode_moves_most": "H", "hydrogen": [{"nearest_O_Å": 1.222, "next_O_Å": 1.24, "between_those_O_Å": 2.42, "nearest_O's_metals": "In at 2.05 Å (5 O), In at 2.15 Å (5 O), In at 2.27 Å (6 O)", "Bader_charge_e": 0.6}], "atoms_within_3.5_Å_of_the_moving_H_xyz": "H 0.00 0.00 0.00; O 1.16 -0.35 0.12; O -0.96 0.69 -0.36; In 1.04 1.32 -1.40; O -0.75 -2.43 0.20; O -0.42 0.31 2.50; In 1.61 0.53 1.91; O 0.98 2.32 0.53; In 0.98 -2.14 -1.07; O 0.89 -0.55 -2.47; In -1.16 2.27 1.14; In -1.32 -1.61 2.02; In -2.15 0.22 -1.98", "imaginary_wavenumber_cm⁻¹": 998}, "end": {"hydrogen_is": "a hydroxyl", "hydrogen": [{"nearest_O_Å": 0.993, "next_O_Å": 1.81, "between_those_O_Å": 2.67, "nearest_O's_metals": "In at 2.09 Å (5 O), In at 2.21 Å (5 O), In at 2.37 Å (6 O)", "Bader_charge_e": 0.59}]}, "end_over_the_start_eV": {"r²SCAN": 0.68, "HSE06": 0.61, "DD-PBE0": 0.62, "HISS": 0.56, "HSE06, relaxed": 0.62}, "barrier_eV": {"r²SCAN": 0.86, "HSE06": 0.83, "DD-PBE0": 0.83, "HISS": 0.84, "HSE06, relaxed": 0.83}, "barrier's_range_across_methods": {"eV": 0.03, "percent_of_their_mean": 4}, "zero-point_change_eV": -0.09, "rates": {"100 °C": {"prefactor_THz": 47.0, "log10_of_the_rate_per_second": {"r²SCAN": 2.0, "HSE06": 2.5, "DD-PBE0": 2.4, "HISS": 2.4, "HSE06, relaxed": 2.5}, "range_in_decades": 0.4, "H's_rate_over_D's": 3.9}, "250 °C": {"prefactor_THz": 17.0, "log10_of_the_rate_per_second": {"r²SCAN": 4.9, "HSE06": 5.3, "DD-PBE0": 5.2, "HISS": 5.2, "HSE06, relaxed": 5.2}, "range_in_decades": 0.3, "H's_rate_over_D's": 2.7}, "400 °C": {"prefactor_THz": 10.0, "log10_of_the_rate_per_second": {"r²SCAN": 6.6, "HSE06": 6.8, "DD-PBE0": 6.8, "HISS": 6.7, "HSE06, relaxed": 6.8}, "range_in_decades": 0.2, "H's_rate_over_D's": 2.2}}}, {"hop": "the proton moves to another O", "saddles_on_the_way": 3, "at_the_highest": "H turns on its O", "H_moves_Å": [3.09], "film's_change": {"furthest_move": "In by 0.61 Å", "move_over_0.5_Å": "1 In", "bonds_broken": "1 In–O", "bonds_made": "1 In–O"}, "saddle": {"its_unstable_mode_moves_most": "H", "hydrogen": [{"nearest_O_Å": 0.967, "next_O_Å": 2.31, "between_those_O_Å": 2.89, "nearest_O's_metals": "In at 2.14 Å (6 O), In at 2.24 Å (5 O)", "Bader_charge_e": 0.53}], "atoms_within_3.5_Å_of_the_moving_H_xyz": "H 0.00 0.00 0.00; O 0.55 0.31 0.73; O 1.02 -1.31 -1.61; In 2.18 0.32 -0.81; In -2.42 -0.53 0.12; O -1.88 0.55 -1.60; In -0.66 0.71 2.44; O -1.61 -2.09 -1.11; In -0.67 -0.85 -2.69; In 0.23 -2.93 -0.44; O -2.55 1.23 1.35; O 1.25 -2.58 1.33; O -0.28 3.15 -0.11; O 1.54 1.73 -2.15; O -2.34 -1.23 2.07; O 3.21 -1.09 0.25; In -1.54 2.62 -1.60; In 2.49 -1.01 2.21", "imaginary_wavenumber_cm⁻¹": 447}, "end": {"hydrogen_is": "a hydroxyl", "hydrogen": [{"nearest_O_Å": 0.988, "next_O_Å": 1.77, "between_those_O_Å": 2.75, "nearest_O's_metals": "In at 2.15 Å (6 O), In at 2.27 Å (5 O), In at 2.52 Å (6 O)", "Bader_charge_e": 0.58}]}, "end_over_the_start_eV": {"r²SCAN": 0.43, "HSE06": 0.44, "DD-PBE0": 0.44, "HISS": 0.46, "HSE06, relaxed": 0.43}, "barrier_eV": {"r²SCAN": 0.87, "HSE06": 0.82, "DD-PBE0": 0.82, "HISS": 0.75, "HSE06, relaxed": 0.8}, "barrier's_range_across_methods": {"eV": 0.12, "percent_of_their_mean": 15}, "zero-point_change_eV": -0.01, "rates": {"100 °C": {"prefactor_THz": 95.0, "log10_of_the_rate_per_second": {"r²SCAN": 2.2, "HSE06": 2.9, "DD-PBE0": 2.8, "HISS": 3.8, "HSE06, relaxed": 3.2}, "range_in_decades": 1.6, "H's_rate_over_D's": 1.4}, "250 °C": {"prefactor_THz": 110.0, "log10_of_the_rate_per_second": {"r²SCAN": 5.6, "HSE06": 6.1, "DD-PBE0": 6.1, "HISS": 6.8, "HSE06, relaxed": 6.4}, "range_in_decades": 1.2, "H's_rate_over_D's": 1.3}, "400 °C": {"prefactor_THz": 120.0, "log10_of_the_rate_per_second": {"r²SCAN": 7.6, "HSE06": 7.9, "DD-PBE0": 7.9, "HISS": 8.5, "HSE06, relaxed": 8.1}, "range_in_decades": 0.9, "H's_rate_over_D's": 1.3}}}, {"hop": "the proton moves to another O", "saddles_on_the_way": 4, "H_moves_Å": [3.39], "film's_change": {"furthest_move": "O by 0.42 Å"}, "saddle": {"its_unstable_mode_moves_most": "H", "hydrogen": [{"nearest_O_Å": 1.241, "next_O_Å": 1.25, "between_those_O_Å": 2.49, "nearest_O's_metals": "In at 2.15 Å (5 O), In at 2.25 Å (6 O), In at 2.26 Å (6 O)", "Bader_charge_e": 0.6}], "atoms_within_3.5_Å_of_the_moving_H_xyz": "H 0.00 0.00 0.00; O 1.18 0.35 -0.12; O -1.17 -0.41 0.22; In -1.71 1.66 0.40; In 1.77 -1.07 1.38; In -0.57 -2.27 -0.84; O -0.67 -1.04 -2.44; O -0.40 1.97 1.90; O -1.28 2.02 -1.55; In 1.56 2.27 1.02; O 0.08 -1.35 2.63; O 1.12 -2.77 0.22; In -2.03 -1.56 1.97; In -2.17 0.40 -2.52; In 2.85 0.90 -1.53", "imaginary_wavenumber_cm⁻¹": 1138}, "end": {"hydrogen_is": "a hydroxyl", "hydrogen": [{"nearest_O_Å": 1.003, "next_O_Å": 1.69, "between_those_O_Å": 2.68, "nearest_O's_metals": "In at 2.21 Å (6 O), In at 2.22 Å (5 O), In at 2.31 Å (6 O)", "Bader_charge_e": 0.62}]}, "end_over_the_start_eV": {"r²SCAN": -0.15, "HSE06": -0.18, "DD-PBE0": -0.18, "HISS": -0.24, "HSE06, relaxed": -0.18}, "barrier_eV": {"r²SCAN": 0.98, "HSE06": 1.01, "DD-PBE0": 1.01, "HISS": 1.08, "HSE06, relaxed": 1.0}, "barrier's_range_across_methods": {"eV": 0.1, "percent_of_their_mean": 10}, "zero-point_change_eV": -0.14, "rates": {"100 °C": {"prefactor_THz": 4500.0, "log10_of_the_rate_per_second": {"r²SCAN": 2.4, "HSE06": 2.0, "DD-PBE0": 2.0, "HISS": 1.1, "HSE06, relaxed": 2.1}, "range_in_decades": 1.3, "H's_rate_over_D's": 5.2}, "250 °C": {"prefactor_THz": 1100.0, "log10_of_the_rate_per_second": {"r²SCAN": 5.6, "HSE06": 5.3, "DD-PBE0": 5.3, "HISS": 4.6, "HSE06, relaxed": 5.4}, "range_in_decades": 0.9, "H's_rate_over_D's": 3.0}, "400 °C": {"prefactor_THz": 560.0, "log10_of_the_rate_per_second": {"r²SCAN": 7.4, "HSE06": 7.2, "DD-PBE0": 7.2, "HISS": 6.7, "HSE06, relaxed": 7.3}, "range_in_decades": 0.7, "H's_rate_over_D's": 2.4}}}], "notes": ["It also shifts to and from a neighbouring place, over less than 0.2 eV and with too low a barrier back to count as a hop."]}, {"charge": "−1", "start": {"hydrogen_is": "H on metal", "hydrogen": [{"nearest_O_Å": 2.629, "its_metals": "In at 1.87 Å (4 O), In at 2.03 Å (5 O)", "Bader_charge_e": -0.46}]}, "search": "43 relaxations at neighbouring places, 11 NEBs and 21 saddles", "ionising": "It can give electrons to the conduction band, as it becomes a hydroxyl. In r²SCAN the lowest such way found has its top 1.22 eV over the start. That is only an upper bound, and has no rate, since the band lies well over its true edge at this k-point.", "hops": "None with a converged saddle and its electrons trapped all the way was found within about 2.5 eV, which doesn't show that there is none."}], "note_on_the_runs": "A run of rough relaxations has up to four, with the time of all and the steps of the longest.", "run_times": ["rough r²SCAN relaxations of a search, in our DFT code, 22 runs (175 atoms): 94 to 676 s each on 8 vCPUs (AMD EPYC, Intel Xeon).", "rough r²SCAN bands, with their saddles and descents, in our DFT code, 66 runs (175 atoms): 71 to 2,508 s each on 8 vCPUs (AMD EPYC, Intel Xeon).", "r²SCAN saddle search and single point, in our DFT code, 4 runs (175 atoms): 215 to 274 s each on 8 vCPUs (AMD EPYC).", "single points in HSE06, DD-PBE0, HISS, with the search for lower states, in our DFT code, 6 runs (175 atoms): 38 to 44 s each on one H200.", "HSE06 saddle search and single point, in our DFT code, 3 runs (175 atoms): 30 to 44 s each on one H200.", "r²SCAN relaxation and single point, in our DFT code, 3 runs (175 atoms): 166 to 291 s each on 8 vCPUs (AMD EPYC).", "HSE06 relaxation and single point, in our DFT code, 3 runs (175 atoms): 21 to 26 s each on one H200.", "the whole cell's rough r²SCAN force constants, by finite differences, in our DFT code, 4 runs (175 atoms): 177 to 224 s each on one H200.", "the whole cell's rough r²SCAN force constants, by finite differences, in our DFT code (175 atoms): 220 s on one H100.", "single points in r²SCAN, HSE06, DD-PBE0, HISS, with the search for lower states, in our DFT code, 2 runs (175 atoms): 41 to 42 s each on one H100."]}